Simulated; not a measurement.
{"title": "InF₃ leaving (*F)(*P)(*PF)₂InF₂, on bare InP(110) (after 3 F₂)", "sort": "desorption of a product", "process": "chemical etching, by neutral molecules or atoms in a vacuum, with no ions, light or solvent", "equation": "(*F)(*P)(*PF)₂InF₂ → the surface without it + InF₃(g)", "notation": "A star marks an atom that is bound to the rest of the solid, a dot a dangling bond, and (g) one molecule or atom in the gas.", "surface": "bare InP(110). The surface had already been through *In + *P + F₂(g) → *In–F + *P–F. Then came *InF + *P + F₂(g) → *InF–F + *P–F. Then came *InF₂ + *P + F₂(g) → *InF₂–F + *P–F. Each earlier step gave the lowest such product that a search found, whatever its barrier.", "series": [{"series": "A surface atom desorbs with its end groups (the earlier steps: 3 × F₂ on one cation; what leaves with it: F₃)", "what_changes": "the surface and its site", "here": "bare InP(110); In"}, {"series": "A surface atom desorbs with its end groups (the surface: bare InP(110); the earlier steps: 3 × X₂ on one In; what leaves with it: X₃; the atom: In)", "what_changes": "the halogen X", "here": "F"}], "method": {"slab": "The slab was cut from the bulk crystal, with 5 atomic layers and a bare, relaxed back. The lowest 2 are held. For this record DFT relaxed all but the 24 held atoms of the slab's 66 (In₃₀P₃₀F₆), in a periodic cell of 12.49 by 11.77 Å at 90° (1.47 nm²) that is 25 Å high.", "dft": "Plane-wave PAW DFT, with a cutoff of 570 eV (around which the plane waves fade out), a 2×2 mesh of k-points shifted from Γ by 0.5 and 0.5 of a step, Gaussian smearing of 0.01 eV and a dipole correction. Each gas is one molecule in a box, at the same cutoff. Structures were converged on r²SCAN+rVV10's own forces, to 0.03 eV/Å unless a doubt says otherwise, by our optimiser, in which a learned potential only chooses the next point. Each energy is then a single point with a search for lower electronic states, magnetic ones included. The values in HSE06-D3(BJ), rev-vdW-DF2, RPBE and ωB97M-V are such single points on r²SCAN+rVV10's structures, and not those methods' own minima or saddles. RPBE has no dispersion term, so can put a state that dispersion binds, as it does a large adsorbed molecule, far too high.", "search": "Paths were searched with the potential PET-MAD (PET-MAD-S 1.6, learned from r²SCAN without spin), with D3(BJ) added. From 1 choice of reacting atoms it relaxed 290 poses with the bonds half made, tried to climb from 11 of them to saddles, and drove the bonds from 30 other starts, and found 20 paths, repeats included. 3 of the lowest paths were then tried in DFT. The record gives the lowest, preferring those without side reactions. Each saddle has a negative curvature in DFT, and was followed down on both sides. A lower path, or another reaction altogether, may exist. Beside those counts, a second search from 24 new starts, with another learned potential, offered DFT one further path. The lowest product was also sought by a second search, from new starts.", "zero_point_terms": "They are harmonic, from the vibrations of 18 atoms at and around the reacting bonds, with all the others held.", "warnings": "The optimiser's points go through the program's interface for dynamics, which can warn of a trajectory's energy whenever the search jumps to an unrelated structure. A real change of electronic state at a given structure shows against its single point, and is then listed as a doubt."}, "known_errors": ["This sort of step hasn't been checked against measurements. Where 17 saddles from the same search were set against experiments, mostly for small molecules on silicon and metals, r²SCAN+rVV10's energy from the gas was off by 0.38 eV on average (70% of their mean size), and too low in 16.", "In a random 44 steps with a whole barrier, a harder search from another seed moved that by a mean 0.04 eV (3%), and lowered no highest saddle by over 0.05 eV, but in two it found only a barrier 0.3 or 0.5 eV (5 or 48%) higher. Of eight with a partial or stray path, it lowered one by 1.05 eV (75% of those barriers' mean). Of 11 with no barrier, it gave a saddle in one. ", "Energies are electronic ones, extrapolated to no smearing, with no zero-point, thermal or entropy terms and no spin–orbit coupling. They hold for this slab and coverage, and the slab's size wasn't varied for this case.", "A surface that earlier steps prepared may not be in its lowest form. "], "doubts": ["Some of these results are doubtful; see the notes after them."], "reacting_bonds": {"mechanism_searched": "The reacting In atom and its F₃ are drawn away from every atom that holds them. They may rest on others before they desorb.", "site_and_mechanism": "directly", "bonds_to_break": ["In49–P43", "In49–P55", "In49–P59", "F61–In51"]}, "outcome": "Two saddles were found on the path. The step's largest rise is from the surface before the step to the products apart. The group first moves to another site (In49–P60, In50–F65 and In53–F63 formed), so the saddles are those of that move, and not of its leaving.", "values": [{"quantity": "barrier, for a move to another site", "definition": "The energy of saddle 1 less that of the surface before the step. It's the path's largest rise from a minimum to a later saddle. Each method takes its own largest such value, among the sound states that it calculated, so in HSE06-D3(BJ) it's from the surface before the step to saddle 2.", "eV": {"r²SCAN+rVV10": 0.71, "HSE06-D3(BJ)": 0.74, "rev-vdW-DF2": 0.6, "RPBE": 0.65, "ωB97M-V": 0.76}, "agreement": "The slab's 4 methods with dispersion span 0.16 eV, or 23% of r²SCAN+rVV10's value.", "zero_point_term_to_add_eV": {"r²SCAN+rVV10": -0.01}}, {"quantity": "reverse barrier, for a move to another site", "definition": "The energy of saddle 1 less that of intermediate 1. It's the largest such rise on the way back from the path's end.", "eV": {"r²SCAN+rVV10": 0.69, "HSE06-D3(BJ)": 0.69, "rev-vdW-DF2": 0.62, "RPBE": 0.7, "ωB97M-V": 0.73}, "agreement": "The slab's 4 methods with dispersion span 0.11 eV, or 16% of r²SCAN+rVV10's value.", "zero_point_term_to_add_eV": {"r²SCAN+rVV10": -0.01}}, {"quantity": "largest rise", "definition": "Each method's own largest rise from one state to a later one, between the reactants and the products, among the states that it calculated. In r²SCAN+rVV10 it's from the surface before the step to the products apart.", "eV": {"r²SCAN+rVV10": 2.7, "HSE06-D3(BJ)": 2.6, "rev-vdW-DF2": 2.16, "RPBE": 1.15, "ωB97M-V": 2.49}, "agreement": "The slab's 4 methods with dispersion span 0.54 eV, or 20% of r²SCAN+rVV10's value.", "zero_point_term_to_add_eV": {"r²SCAN+rVV10": -0.04}}, {"quantity": "reaction energy", "definition": "The energy of the products apart less that of the surface before the step. It's negative where the step releases energy. The surface after is the lowest of 2 relaxed forms.", "eV": {"r²SCAN+rVV10": 2.7, "HSE06-D3(BJ)": 2.6, "rev-vdW-DF2": 2.15, "RPBE": 1.1, "ωB97M-V": 2.49}, "agreement": "The slab's 4 methods with dispersion agree on the sign, and span 0.55 eV, or 20% of r²SCAN+rVV10's value. RPBE, without dispersion, has the same sign as r²SCAN+rVV10.", "zero_point_term_to_add_eV": {"r²SCAN+rVV10": -0.04}}, {"quantity": "reaction energy before anything leaves, for a move to another site, with further reactions", "definition": "The energy of the path's end less that of the surface before the step. It isn't that of the equation as written, since other bonds have changed too (in the path's end, In49–P60 and In50–F65 formed, and In49–F65 parted).", "eV": {"r²SCAN+rVV10": 0.51, "HSE06-D3(BJ)": 0.47, "rev-vdW-DF2": 0.3, "RPBE": -0.02, "ωB97M-V": 0.41}, "agreement": "The slab's 4 methods with dispersion agree on the sign, and span 0.21 eV, or 41% of r²SCAN+rVV10's value.", "zero_point_term_to_add_eV": {"r²SCAN+rVV10": -0.03}}, {"quantity": "desorption energy of what leaves, with further reactions", "definition": "The energy of the products apart less that of the path's end. It includes the surface's relaxation afterwards, and no barrier to it was searched for. It isn't that of the equation as written, since other bonds have changed too (in the path's end, In49–P60 and In50–F65 formed, and In49–F65 parted).", "eV": {"r²SCAN+rVV10": 2.19, "HSE06-D3(BJ)": 2.13, "rev-vdW-DF2": 1.85, "RPBE": 1.12, "ωB97M-V": 2.09}, "agreement": "The slab's 4 methods with dispersion agree on the sign, and span 0.34 eV, or 16% of r²SCAN+rVV10's value. RPBE, without dispersion, has the same sign as r²SCAN+rVV10.", "zero_point_term_to_add_eV": {"r²SCAN+rVV10": -0.01}}], "notes": ["A separate search over sites and conformers found no product of this equation alone that lies more than 0.05 eV below this path's."], "states": {"about": "All of these are r²SCAN+rVV10's, unless a key names another method. An atom's number is its place in the cell, and a bonded neighbour is any atom within about 1.3 times the sum of the covalent radii, which at a saddle can be a mere contact. Energies count from the surface before the step, with any arriving gas far away. An imaginary wavenumber is from DFT's curvature along a direction that the optimiser's model gave, so its size is a lower limit. A slab's gap and edges are those of the whole thin slab at its k-points, surface states and underside included, so they aren't the material's own. Those points omit Γ, so they can overstate even the slab's gap, and serve only to compare states. Where a molecule has no bound empty level, its LUMO is a state of its box. The dipole is the whole cell's, and is positive where its positive end is on top.", "in_order": [{"state": "the surface before the step", "is": "a minimum", "energy_eV": 0.0, "lengths_Å": {"In49–P43": 2.69, "In49–P55": 2.65, "In49–P59": 3.19, "F61–In51": 2.16}, "bonded_neighbours_Å": {"P43": "In28 2.53, In39 2.53, In37 2.56, In49 2.69", "In49": "F63 1.97, F65 2.04, F61 2.23, P55 2.65, P43 2.69", "In51": "F61 2.16, P45 2.53, P57 2.54, P55 2.56", "P55": "F62 1.62, In40 2.52, In51 2.56, In49 2.65", "P59": "F64 1.62, In53 2.54, In38 2.59", "F61": "In51 2.16, In49 2.23"}, "bader_charges_e": {"P43": -0.91, "In49": 1.74, "In51": 1.11, "P55": 0.2, "P59": 0.32, "F61": -0.77}, "gap_eV": {"r²SCAN+rVV10": 1.85, "HSE06-D3(BJ)": 2.27}, "band_edges_from_the_vacuum_eV": {"r²SCAN+rVV10": {"highest_filled": -6.36, "lowest_empty": -4.52}, "HSE06-D3(BJ)": {"highest_filled": -6.66, "lowest_empty": -4.39}}, "dipole_e_Å": -0.65}, {"state": "the path's start", "is": "a minimum", "energy_eV": 0.0, "lengths_Å": {"In49–P43": 2.7, "In49–P55": 2.65, "In49–P59": 3.18, "F61–In51": 2.16}}, {"state": "saddle 1", "is": "a saddle", "energy_eV": 0.71, "lengths_Å": {"In49–P43": 2.63, "In49–P55": 2.87, "In49–P59": 3.01, "F61–In51": 3.34}, "imaginary_wavenumber_per_cm": 61, "bonded_neighbours_Å": {"P43": "In39 2.54, In28 2.54, In37 2.56, In49 2.63", "In49": "F63 2.00, F61 2.01, F65 2.13, P43 2.63, P55 2.87, P59 3.01", "In51": "P57 2.51, P55 2.54, P45 2.54", "P55": "F62 1.62, In51 2.54, In40 2.56, In49 2.87", "P59": "F64 1.63, In53 2.54, In38 2.56, In49 3.01", "F61": "In49 2.01"}, "bader_charges_e": {"P43": -0.92, "In49": 1.76, "In51": 0.9, "P55": 0.32, "P59": 0.32, "F61": -0.75}, "gap_eV": {"r²SCAN+rVV10": 1.83, "HSE06-D3(BJ)": 2.26}, "dipole_e_Å": -0.57, "other_bonds_since_the_reactants": "In50–F65 formed"}, {"state": "intermediate 1", "is": "a minimum", "energy_eV": 0.02, "lengths_Å": {"In49–P43": 2.72, "In49–P55": 3.08, "In49–P59": 2.66, "F61–In51": 5.12}, "bonded_neighbours_Å": {"P43": "In28 2.53, In39 2.53, In37 2.55, In49 2.72", "In49": "F61 1.97, F65 2.02, F63 2.24, P59 2.66, P43 2.72, P55 3.08", "In51": "P57 2.49, P45 2.54, P55 2.54", "P55": "F62 1.62, In51 2.54, In40 2.59, In49 3.08", "P59": "F64 1.62, In38 2.52, In53 2.56, In49 2.66", "F61": "In49 1.97"}, "bader_charges_e": {"P43": -0.9, "In49": 1.75, "In51": 0.84, "P55": 0.32, "P59": 0.2, "F61": -0.74}, "gap_eV": {"r²SCAN+rVV10": 1.86, "HSE06-D3(BJ)": 2.29}, "dipole_e_Å": -0.67, "other_bonds_since_the_reactants": "In53–F63 formed"}, {"state": "saddle 2", "is": "a saddle", "energy_eV": 0.69, "lengths_Å": {"In49–P43": 3.08, "In49–P55": 5.22, "In49–P59": 3.67, "F61–In51": 5.6}, "imaginary_wavenumber_per_cm": 29, "bonded_neighbours_Å": {"P43": "In37 2.54, In39 2.54, In28 2.61, In49 3.08", "In49": "F61 1.93, F65 2.14, F63 2.15, P60 2.56, P43 3.08", "In51": "P57 2.49, P55 2.54, P45 2.55", "P55": "F62 1.65, In51 2.54, In40 2.57", "P59": "F64 1.64, In38 2.54, In53 2.56", "F61": "In49 1.93"}, "bader_charges_e": {"P43": -0.94, "In49": 1.75, "In51": 0.83, "P55": 0.36, "P59": 0.33, "F61": -0.71}, "gap_eV": {"r²SCAN+rVV10": 1.56, "HSE06-D3(BJ)": 2.01}, "dipole_e_Å": -0.49, "other_bonds_since_the_reactants": "In49–P60, In50–F65 and In53–F63 formed"}, {"state": "the path's end", "is": "a minimum", "energy_eV": 0.51, "lengths_Å": {"In49–P43": 4.58, "In49–P55": 6.48, "In49–P59": 5.09, "F61–In51": 7.98}, "bonded_neighbours_Å": {"P43": "In37 2.52, In39 2.52, In28 2.54", "In49": "F61 1.91, F63 2.16, F65 2.35, P60 2.43", "In51": "P57 2.48, P55 2.53, P45 2.55", "P55": "F62 1.65, In51 2.53, In40 2.57", "P59": "F64 1.66, In38 2.55, In53 2.56", "F61": "In49 1.91"}, "bader_charges_e": {"P43": -0.84, "In49": 1.65, "In51": 0.81, "P55": 0.33, "P59": 0.31, "F61": -0.68}, "gap_eV": {"r²SCAN+rVV10": 1.74, "HSE06-D3(BJ)": 2.21}, "dipole_e_Å": -0.52, "other_bonds_since_the_reactants": "In49–P60, In50–F65 and In53–F63 formed"}, {"state": "the surface after the step", "is": "a minimum", "bonded_neighbours_Å": {"P43": "In39 2.51, In28 2.53, In37 2.54", "In51": "P57 2.49, P45 2.53, P55 2.53", "P55": "F62 1.65, In51 2.53, In40 2.57", "P59": "F64 1.65, In53 2.53, In38 2.58"}, "bader_charges_e": {"P43": -0.83, "In51": 0.82, "P55": 0.33, "P59": 0.32}, "gap_eV": {"r²SCAN+rVV10": 1.83, "HSE06-D3(BJ)": 2.25}, "band_edges_from_the_vacuum_eV": {"r²SCAN+rVV10": {"highest_filled": -5.65, "lowest_empty": -3.83}, "HSE06-D3(BJ)": {"highest_filled": -5.9, "lowest_empty": -3.65}}, "dipole_e_Å": -0.03}, {"state": "the leaving gas", "is": "a molecule of InF₃", "bonded_neighbours_Å": {"In49": "F65 1.92, F63 1.92, F61 1.92", "F61": "In49 1.92"}, "bader_charges_e": {"In49": 2.05, "F61": -0.68}, "homo_lumo_gap_eV": {"r²SCAN+rVV10": 5.51, "HSE06-D3(BJ)": 6.92}}]}, "structures": {"about": "Positions in Å of the reacting groups and the atoms that hold them, with the vacuum along +z. The minima and saddles are r²SCAN+rVV10's. The slab is periodic in its plane, so two bonded atoms may be printed a cell apart.", "the path's start": "In28 4.16 11.75 10.44; In37 2.17 8.89 12.63; In38 2.08 14.60 12.51; In39 6.21 8.91 12.45; In40 6.13 14.81 12.33; P43 4.20 10.44 12.60; P45 8.35 10.28 12.42; In49 4.81 11.19 15.12; In50 3.94 6.31 14.25; In51 8.28 11.97 14.32; In53 -0.10 12.17 14.22; P55 6.15 13.37 14.39; P57 10.31 13.37 14.88; P59 2.27 13.03 14.57; P60 1.95 7.60 14.87; F61 6.95 10.65 15.40; F62 6.36 14.44 15.60; F63 4.15 11.89 16.84; F64 2.09 14.15 15.73; F65 4.38 9.21 15.28", "saddle 1": "In28 4.15 11.76 10.43; In37 2.08 8.82 12.58; In38 2.18 14.77 12.46; In39 6.20 8.85 12.42; In40 6.13 14.76 12.45; P43 4.14 10.33 12.54; P45 8.31 10.29 12.51; In49 4.26 10.96 15.09; In50 3.99 6.57 14.40; In51 8.34 12.14 14.24; In53 0.02 12.15 14.22; P55 6.01 13.14 14.42; P57 10.42 13.42 14.85; P59 2.33 13.18 14.46; P60 1.84 7.63 14.87; F61 5.91 11.03 16.23; F62 6.13 14.14 15.69; F63 2.55 10.83 16.10; F64 2.14 14.22 15.69; F65 4.43 8.83 15.08", "saddle 2": "In28 4.12 11.73 10.51; In37 2.09 8.90 12.15; In38 2.21 14.66 12.54; In39 6.12 8.99 12.37; In40 6.22 14.62 12.56; P43 4.04 10.40 12.76; P45 8.30 10.35 12.51; In49 2.86 9.63 15.50; In50 4.11 6.42 14.38; In51 8.48 12.24 14.20; In53 0.21 12.01 14.32; P55 6.35 13.46 14.86; P57 10.61 13.38 14.84; P59 2.49 13.16 14.56; P60 1.91 7.55 14.35; F61 3.65 10.92 16.70; F62 7.07 14.75 15.60; F63 0.87 10.44 15.66; F64 2.13 14.28 15.71; F65 4.19 8.04 16.05", "the path's end": "In28 4.16 11.73 10.46; In37 2.16 9.10 12.20; In38 2.17 14.55 12.56; In39 6.08 9.04 12.33; In40 6.23 14.58 12.55; P43 4.13 10.58 12.72; P45 8.31 10.31 12.50; In49 2.01 8.54 16.23; In50 4.01 6.13 14.45; In51 8.45 12.20 14.20; In53 0.17 11.93 14.42; P55 6.21 13.25 14.75; P57 10.55 13.34 14.86; P59 2.20 13.42 14.84; P60 1.85 7.38 14.10; F61 2.18 9.04 18.06; F62 6.73 14.51 15.67; F63 0.82 10.25 15.71; F64 1.41 14.68 15.59; F65 3.66 6.86 16.42"}, "notes_on_the_results": {"doubts": ["By the path's end, In49–P60 and In50–F65 formed, and In49–F65 parted too. The equation doesn't show that, and the energies include it.", "Another proposed path, which might be lower, came to nothing in DFT. It reacted in another way first."]}, "run_times": ["search for the lowest product with the learned potential PET-MAD and D3(BJ), 4 runs (62 to 66 atoms): 84 to 165 s each on 16 vCPUs (AMD EPYC, Intel Xeon).", "r²SCAN+rVV10 relaxation, with the learned potential PET-MAD choosing the steps, 14 runs (60 to 66 atoms): 31 to 113 s each on 16 vCPUs (AMD EPYC, Intel Xeon).", "r²SCAN+rVV10 single point, with a search for lower electronic states, 20 runs (60 to 66 atoms): 73 to 215 s each on 16 vCPUs (AMD EPYC, Intel Xeon).", "r²SCAN+rVV10 relaxation of a molecule in the DFT code, with the learned potential PET-MAD choosing the steps, 4 runs (2 to 4 atoms): 16 to 54 s each on 8 vCPUs (AMD EPYC, AMD EPYC 9755, Intel Xeon).", "r²SCAN+rVV10 single point of a molecule in the DFT code, with a search for lower electronic states, 4 runs (2 to 4 atoms): 15 to 55 s each on 8 vCPUs (AMD EPYC, AMD EPYC 9755, Intel Xeon).", "relaxations with the learned potential PET-MAD and D3(BJ) (66 atoms): 76 s on 8 vCPUs (Intel Xeon).", "search for the step's paths with the learned potential PET-MAD and D3(BJ), 2 runs (66 atoms): 1,201 to 2,515 s each on 16 vCPUs (AMD EPYC).", "starts for a second search with the learned potential PET-MAD and D3(BJ), 2 runs (66 atoms): 82 to 129 s each on 8 vCPUs (AMD EPYC, Intel Xeon).", "searches for saddles and their ends with a learned potential, and not DFT, 2 runs (66 atoms): 23 to 130 s each on one shared H100.", "single points on a second search's paths with the learned potential PET-MAD and D3(BJ), 2 runs (66 atoms): 29 to 56 s each on 4 vCPUs (AMD EPYC, Intel Xeon).", "r²SCAN+rVV10 search for saddles and their ends in the DFT code, with the learned potential PET-MAD choosing the steps, 2 runs (66 atoms): 9,641 to 9,842 s each on 16 vCPUs (AMD EPYC, Intel Xeon).", "first guesses at the step's saddles with the learned potential PET-MAD and D3(BJ) (66 atoms): 94 s on 16 vCPUs (Intel Xeon).", "relaxations with a learned potential, and not DFT (62 atoms): 4 s on one shared H100.", "checks of the proposed structures with the learned potential PET-MAD and D3(BJ) (66 atoms): 31 s on 8 vCPUs (Intel Xeon).", "rev-vdW-DF2 single point of a molecule in the DFT code, with a search for lower electronic states (4 atoms): 31 s on 8 vCPUs (Intel Xeon).", "RPBE single point of a molecule in the DFT code, with a search for lower electronic states (4 atoms): 15 s on 8 vCPUs (Intel Xeon).", "HSE06-D3(BJ) single point of a molecule in the DFT code, with a search for lower electronic states (4 atoms): 55 s on 8 vCPUs (Intel Xeon).", "ωB97M-V single point of a molecule in the DFT code, with a search for lower electronic states (4 atoms): 82 s on 8 vCPUs (Intel Xeon).", "rev-vdW-DF2 single point, with a search for lower electronic states, 3 runs (62 to 66 atoms): 60 to 227 s each on 16 vCPUs (AMD EPYC, Intel Xeon).", "RPBE single point, with a search for lower electronic states, 3 runs (62 to 66 atoms): 59 to 87 s each on 16 vCPUs (AMD EPYC, Intel Xeon).", "HSE06-D3(BJ) single point, with a search for lower electronic states, 3 runs (62 to 66 atoms): 18 to 24 s each on one H100.", "ωB97M-V single point, with a search for lower electronic states, 3 runs (62 to 66 atoms): 64 to 66 s each on one H100.", "r²SCAN+rVV10 force constants by finite differences in the DFT code, 7 runs (62 to 66 atoms): 1,293 to 2,201 s each on 16 vCPUs (AMD EPYC, Intel Xeon).", "r²SCAN+rVV10 force constants by finite differences in the DFT code (4 atoms): 197 s on 8 vCPUs (Intel Xeon).", "rev-vdW-DF2 single points on 4 structures in the DFT code, with a search for lower electronic states (66 atoms): 235 s on 16 vCPUs (AMD EPYC).", "RPBE single points on 4 structures in the DFT code, with a search for lower electronic states (66 atoms): 190 s on 16 vCPUs (AMD EPYC).", "HSE06-D3(BJ) single points on 4 structures in the DFT code, with a search for lower electronic states (66 atoms): 78 s on one H100.", "ωB97M-V single points on 4 structures in the DFT code, with a search for lower electronic states (66 atoms): 267 s on one H100."]}